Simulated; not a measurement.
{"formula": "La2Rh3PtAs4", "space_group": "P-4m2", "property": "magnetic ground state among collinear orders", "method": {"name": "r²SCAN", "program": "dft", "known_error": "On metals with no moment on V to Ni or in an f shell in our tests, it told rightly whether a magnet has a net moment or is an antiferromagnet in 4 of 7, gave moments to 7 of 18 that have no magnetic order, and made weak magnets' moments several times too large. Its competing phases and elements may have used any of our builds. Put on one zero, their energies agreed within 0.13 meV per atom in nine of ten, but about one magnetic run in fifty ended in another state."}, "notes": ["The moments are spins alone, and a site's is that within a sphere whose radius is about 0.4 of its atom's shortest bond.", "A label such as Rh1 counts that element's sites, in the structure's order.", "The values with spin–orbit coupling rest on a further run, with no atom moved and the spins started along c. All the others leave it out.", "The magnetic orders were compared without spin–orbit coupling, which is strong on Rh, and can change which is lowest."], "caution": "Some of these results are doubtful; see the notes after them.", "values": {"magnetic_order": "antiferromagnetic", "kind_of_order_is_decided_in_this_method": false, "net_moment_μB_per_formula_unit": 0.0, "site_moments_μB": {"Rh1": [0.44, -0.44], "Pt": [0.17, -0.17]}, "with_spin_orbit": {"sizes_of_spin_moments_μB": {"Rh": {"from": 0.01, "to": 0.44}, "Pt": 0.18}}, "without_it_on_the_same_k_points": {"sizes_of_spin_moments_μB": {"Rh": {"from": 0.01, "to": 0.49}, "Pt": 0.2}}, "list_of_orders": [{"order": "parallel spins", "energy_meV_per_magnetic_atom": 0}, {"order": "spins opposed in none of the Rh1–Rh1 pairs at 4.37 Å and all at 9.89 Å (0.1 μB on Pt)", "energy_meV_per_magnetic_atom": 0.3}, {"order": "spins opposed in all of the Rh1–Rh1 pairs at 4.37 Å and all at 9.89 Å (0.2 μB on Rh and no moment on Pt)", "energy_meV_per_magnetic_atom": 8.6}, {"order": "no moments", "energy_meV_per_magnetic_atom": 8.8}]}, "structure": {"cell": {"a": 4.366, "c": 9.892}, "sites": [["La", "2g", 0, 0.5, 0.2543], ["Rh", "1a", 0, 0, 0], ["Rh", "2g", 0, 0.5, 0.6139], ["Pt", "1b", 0.5, 0.5, 0], ["As", "1c", 0.5, 0.5, 0.5], ["As", "1d", 0, 0, 0.5], ["As", "2g", 0, 0.5, 0.8612]], "relaxed_in": "r²SCAN", "starting_structure": "a calculated one from the Alexandria database"}, "ground_state": {"method": "r²SCAN", "program": "dft", "energy_above_hull_meV_per_atom": 34}, "notes_on_the_results": {"notes": ["By their coarse meshes of k-points, the list's energies can be several meV off.", "The magnetic order is undecided, since the lowest states are too close to rank with confidence. One of them has a net moment of 0.7 μB per formula unit, and the values are for another. Spins are parallel out to 9.76 Å, and opposed in all of the Rh1–Rh1 pairs at 9.89 Å and in all at 10.81 Å. The spins form alternating (001) layers, 9.9 Å apart. DFT often gives a metal weak moments that the real one lacks, so this one's may not be real.", "This is the lowest state found from nine collinear starts. The list's distances and energies, per magnetic atom, are from rougher runs with fewer k-points, on the structure relaxed from parallel spins. The order that ends lowest has none at 4.37 Å and all at 9.89 Å opposed. With the full k-points, and relaxed only where that promised a gain, this state lies 0.9 meV per magnetic atom below parallel spins. Relaxing this order promised next to no gain, so its structure is the one to which the parallel start relaxed. The list leaves out further states, from +10.4 up. The atoms that count as magnetic here are 1/3 of the Rh."]}}